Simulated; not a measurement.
{"formula": "Nb2CoGe", "space_group": "P2_1/m", "property": "relaxed structure and formation energy", "method": {"name": "r²SCAN", "program": "dft", "known_error": "On magnetic metals in our tests, it missed measured formation enthalpies by 0.08 eV per atom and volumes by 2% on average. Its competing phases and elements may have used any of our builds. Put on one zero, their energies agreed within 0.13 meV per atom in nine of ten, but about one magnetic run in fifty ended in another state."}, "notes": ["A learned potential took the relaxation's first steps, and DFT finished it. No distortion of lower symmetry was looked for, except any that an order of spins or orbitals brings, so the crystal may be unstable against one.", "The hull is built from a list of measured and predicted phases of these elements, in the same method. Most of those were relaxed by a learned potential and then loosely by DFT, which in a few left the potential's cell as it was.", "In our tests the cohesive energies of 22 transition metals missed by 0.4 eV per atom on average, and a compound carries its elements' errors in proportion.", "The states at the Fermi level are averaged over about 0.1 eV.", "A label such as Nb1 counts that element's sites, in the structure's order.", "The formation energy is relative to bcc Nb, ferromagnetic fcc Co (lower in r²SCAN than its usual form) and diamond Ge.", "Our list of phases has no other structure of this formula, so none was compared.", "r²SCAN puts the magnetic metals Cr, Fe and Co too low in energy beside many of their compounds, so one that has been made can seem unstable, most of all where that element is among its competing phases. In our tests, the formation energies of CoSb, Co₂P, Zr₂Co, HfCo₂, FeGe, FeSi and Cr₃Si lay about 0.1 to 0.2 eV per atom above measured ones, but those of Pt's alloys with Cr or Fe (CrPt₃, FePt, FePt₃ and Fe₃Pt) lay about as far below.", "r²SCAN can give a metal moments that are too large, or that the real one lacks, and can choose the wrong order."], "caution": "Some of these results are doubtful; see the notes after them.", "values": {"formation_energy_eV_per_atom": -0.311, "energy_above_hull_meV_per_atom": 105, "cohesive_energy_eV_per_atom": 5.68, "band_gap_eV": 0.0, "states_at_fermi_level_per_eV_per_atom": 0.65, "unenhanced_sommerfeld_coefficient_mJ_per_K2_per_mol_of_atoms": 1.53, "density_g_per_cm3": 8.44, "volume_Å3_per_atom": 15.6, "magnetic_order": "antiferromagnetic", "kind_of_order_is_decided_in_this_method": true, "net_moment_μB_per_formula_unit": 0.0, "dimensions_of_bonding": 3, "is_polar": false, "nearest_neighbours_Å": {"Co–Ge": 2.41, "Nb–Co": 2.53}, "neighbours": {"Nb1": "3 Co (2 at 2.62 and 1 at 2.88 Å), 4 Ge (2 at 2.66, 1 at 2.67 and 1 at 2.73 Å) and 7 Nb at 3.21 to 3.45 Å", "Nb2": "4 Co (1 at 2.53, 2 at 2.55 and 1 at 2.88 Å), 3 Ge (2 at 2.69 and 1 at 2.79 Å) and 7 Nb at 3.14 to 3.45 Å", "Co": "2 Ge at 2.41 Å and 7 Nb at 2.53 to 2.88 Å", "Ge": "2 Co at 2.41 Å (99° apart) and 7 Nb at 2.66 to 2.79 Å"}, "shortest_distances_of_other_pairs_Å": {"Co–Co": 3.66, "Ge–Ge": 3.66}, "lowest_mixture_of_other_formulas": [{"formula": "Nb2Ge", "space_group": "Pnma", "share_of_atoms": 0.375, "formation_energy_eV_per_atom": -0.511, "structure_is_from": "Alexandria"}, {"formula": "NbCoGe", "space_group": "F-43m", "share_of_atoms": 0.375, "formation_energy_eV_per_atom": -0.512, "structure_is_by_analogy": true}, {"formula": "NbCo", "space_group": "Pm-3m", "share_of_atoms": 0.25, "formation_energy_eV_per_atom": -0.127, "structure_is_from": "the Materials Project"}], "energy_above_that_mixture_meV_per_atom": 105}, "structure": {"cell": {"a": 5.124, "b": 3.657, "c": 7.139, "beta": 111.12}, "sites": [["Nb", "2e", 0.2034, 0.25, 0.4197], ["Nb", "2e", 0.7334, 0.25, 0.9313], ["Co", "2e", 0.1322, 0.25, 0.8024], ["Ge", "2e", 0.6319, 0.25, 0.2899]], "relaxed_in": "r²SCAN", "before_relaxation": {"source": "a calculated one from the Alexandria database", "space_group": "P2_1/m", "cell": {"a": 5.129, "b": 3.702, "c": 7.111, "beta": 110.89}, "sites": [["Nb", "2e", 0.2048, 0.25, 0.4209], ["Nb", "2e", 0.7359, 0.25, 0.9271], ["Co", "2e", 0.1439, 0.25, 0.8142], ["Ge", "2e", 0.6373, 0.25, 0.2903]]}}, "notes_on_the_results": {"notes": ["In its magnetic order, a distortion shifts atoms by up to 0.02 Å, which is averaged out in the structure that is given."]}, "run_times": {"relaxation_and_ground_state": ["The learned potential PET-OMat, first guess at the structure, which DFT may not use (8 atoms): 8 s on 4 vCPUs (AMD EPYC).", "r²SCAN single point, 10 runs (8 atoms): from 15 s (270 k-points, light settings) to 51 s (270 k-points, spin-polarised, light settings) on 4 vCPUs (Intel Xeon), summing to 5.0 min.", "r²SCAN single point, 20 runs (spin-polarised): from 8 s (16 atoms, 140 k-points, light settings) to 2.0 min (32 atoms, 240 k-points) on 16 vCPUs, summing to 13 min.", "r²SCAN relaxation, 8 runs: from 9 s (8 atoms, 324 k-points, 7 steps) to 2.6 min (32 atoms, 96 k-points, spin-polarised, 6 steps) on 16 vCPUs, summing to 9.2 min.", "r²SCAN single point with band energies (32 atoms, 240 k-points, bands at 250 k-points, spin-polarised): 6.8 min on 16 vCPUs (Intel Xeon).", "Together these used 8.1 vCPU-hours."]}}